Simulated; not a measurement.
{"series": "Al through openings in monolayer 1H-MoSe₂", "what_changes": "the opening", "about": "These values are gathered from the members' own records, and the series may have further members that aren't given here. A pair of members is compared in the methods that have both. The methods disagree on it if two put it in opposite orders, each by more than any stated margin, and it's otherwise too close to tell if one is within that margin. Signs are counted likewise. A percentage is null where the mean size is within the margin. Agreement between methods doesn't show that they're right.", "quantities": [{"quantity": "the barrier for one neutral atom to pass through, from where it lands on the upper face (0 where it falls into the opening; a low one can hide a deep trap, as it leaves out the energy to get away), in eV", "methods_and_checks": ["Plane-wave PAW DFT in our DFT code, on a neutral, free-standing sheet. r²SCAN+rVV10 (in TaS₂ and NbS₂, rev-vdW-DF2) relaxed the minima and paths, which the learned potential PET-MAD-S 1.6 proposed, and the other functionals are single points at its structures. The barriers are unchecked, as we found no measured one for a metal's passage through a known opening. Against related measurements, mostly on supported sheets or bulk crystals, r²SCAN+rVV10 missed two of our marks. Taking a top under the free atom's energy plus 0.3 eV as passable, it gave 4 of 5 reported outcomes (3 of them inferred with DFT's help), but not the only one that was blocked, Au at bilayer silica. For K on graphene it gave a binding 46% (0.46 eV) stronger, and a height just over 7% lower, than those on graphite, against marks of 25% and 7%. It met our marks on 6 bond lengths in graphene's holes (1.2% off on average; 4 are EXAFS fits of N-doped carbon powders) and on adatoms' sites and magnetism (5 of 6 right, but not Co's site). The search can miss a lower path or minimum. A second one, with other random starts and twice the effort, moved 5 of 58 random cases' barriers by over 0.1 eV: one down by 0.4 eV (53%), and four up by 8 to 14%. Another learned potential led DFT to a barrier over 0.1 eV lower in 2 of 27 (by 4 to 5%), and to such a deeper minimum in 1 of 28 (by 7% of its binding). Cells about twice as large moved 10 barriers by 0.05 eV on average (1.5% of their mean, but 45% of the smallest), and their binding energies by up to 7%, though the cases that depend most on the k-mesh weren't among them. In 4 cases VASP, on the same structures, differed by up to 0.02 eV in the barrier (at most 8%) and up to 0.13 eV in the binding energy (29% of that one)."], "members": [{"member": "O in place of one Se of the upper face", "r²SCAN+rVV10": 2.88, "HSE06+rVV10": 2.66, "rev-vdW-DF2": 3.1, "RPBE": 2.91}, {"member": "no defect", "r²SCAN+rVV10": 1.98, "HSE06+rVV10": 1.76, "rev-vdW-DF2": 2.23, "RPBE": 2.2}, {"member": "one Mo vacancy", "note": "From above the atom relaxes as far as it does from below, so no barrier was found on the way in. What holds it back is the depth of its minimum. In r²SCAN+rVV10 the opening holds the atom 5.8 eV more tightly than the perfect sheet does, so getting away costs more than passing.", "r²SCAN+rVV10": 0.0}, {"member": "one Se vacancy in the upper face", "note": "In r²SCAN+rVV10 the cell's moment is 3 μB at the upper landing and 1 at the top, so the barrier assumes that the spin changes freely on the way.", "r²SCAN+rVV10": 2.89, "HSE06+rVV10": 2.8, "rev-vdW-DF2": 2.88, "RPBE": 2.89}, {"member": "two Se vacancies, one in each face and as close as they can be", "note": "From above the atom can stop at a height of 2.6 Å, but a way that never rises more than 0.1 eV above that leads on to a minimum that is 0.11 eV lower, in r²SCAN+rVV10 on the coarser k-mesh. So that minimum is taken as the landing.", "r²SCAN+rVV10": 1.54, "HSE06+rVV10": 1.49, "rev-vdW-DF2": 1.51, "RPBE": 1.53}, {"member": "a vacancy of one Mo and three of its Se neighbours (cut from the upper face)", "note": "From below the atom can stop at a height of -1.1 Å, but a way that never rises more than 0.1 eV above that leads on to a minimum that is 0.17 eV lower, in r²SCAN+rVV10 on the coarser k-mesh. So that minimum is taken as the landing. In r²SCAN+rVV10 the opening holds the atom 3.1 eV more tightly than the perfect sheet does, so getting away costs more than passing.", "r²SCAN+rVV10": 0.32, "HSE06+rVV10": 0.42, "rev-vdW-DF2": 0.29, "RPBE": 0.25}, {"member": "two neighbouring empty Se columns", "note": "From above the atom can stop at a height of 1.4 Å, but a way that never rises more than 0.1 eV above that leads on to a minimum that is 0.25 eV lower, in r²SCAN+rVV10 on the coarser k-mesh. So that minimum is taken as the landing. In r²SCAN+rVV10 the opening holds the atom 2.5 eV more tightly than the perfect sheet does, so getting away costs more than passing.", "r²SCAN+rVV10": 0.18, "HSE06+rVV10": 0.09, "rev-vdW-DF2": 0.17, "RPBE": 0.22}, {"member": "a vacancy of one Mo and all its six Se neighbours", "note": "From above the atom relaxes as far as it does from below, so no barrier was found on the way in. What holds it back is the depth of its minimum. In r²SCAN+rVV10 the opening holds the atom 4.8 eV more tightly than the perfect sheet does, so getting away costs more than passing. ", "r²SCAN+rVV10": 0.0}], "agreement": {"margin": 0.1, "all methods": {"on_each_member's_sign": {"agree": 5, "disagree": 0, "too_close_to_tell": 1}, "on_each_pair's_order": {"agree": 13, "disagree": 1, "too_close_to_tell": 1}}, "HSE06+rVV10 against r²SCAN+rVV10": {"on_each_member's_sign": {"agree": 5, "disagree": 0, "too_close_to_tell": 1}, "on_each_pair's_order": {"agree": 14, "disagree": 0, "too_close_to_tell": 1}, "mean_difference": -0.095, "mean_absolute_difference_as_percent_of_the_mean_size": 7.9, "mean_absolute_difference_in_changes_between_members_as_percent_of_their_mean_size": 9.7}, "rev-vdW-DF2 against r²SCAN+rVV10": {"on_each_member's_sign": {"agree": 6, "disagree": 0}, "on_each_pair's_order": {"agree": 14, "disagree": 0, "too_close_to_tell": 1}, "mean_difference": 0.065, "mean_absolute_difference_as_percent_of_the_mean_size": 5.6, "mean_absolute_difference_in_changes_between_members_as_percent_of_their_mean_size": 9.9}, "RPBE against r²SCAN+rVV10": {"on_each_member's_sign": {"agree": 6, "disagree": 0}, "on_each_pair's_order": {"agree": 13, "disagree": 0, "too_close_to_tell": 2}, "mean_difference": 0.035, "mean_absolute_difference_as_percent_of_the_mean_size": 3.8, "mean_absolute_difference_in_changes_between_members_as_percent_of_their_mean_size": 7.5}}}, {"quantity": "the atom's binding energy in the deepest minimum that was found at the opening with the sheet's atoms in their places, from the free atom (positive where it binds), in eV", "methods_and_checks": ["Plane-wave PAW DFT in our DFT code, on a neutral, free-standing sheet. r²SCAN+rVV10 (in TaS₂ and NbS₂, rev-vdW-DF2) relaxed the minima and paths, which the learned potential PET-MAD-S 1.6 proposed, and the other functionals are single points at its structures. The barriers are unchecked, as we found no measured one for a metal's passage through a known opening. Against related measurements, mostly on supported sheets or bulk crystals, r²SCAN+rVV10 missed two of our marks. Taking a top under the free atom's energy plus 0.3 eV as passable, it gave 4 of 5 reported outcomes (3 of them inferred with DFT's help), but not the only one that was blocked, Au at bilayer silica. For K on graphene it gave a binding 46% (0.46 eV) stronger, and a height just over 7% lower, than those on graphite, against marks of 25% and 7%. It met our marks on 6 bond lengths in graphene's holes (1.2% off on average; 4 are EXAFS fits of N-doped carbon powders) and on adatoms' sites and magnetism (5 of 6 right, but not Co's site). The search can miss a lower path or minimum. A second one, with other random starts and twice the effort, moved 5 of 58 random cases' barriers by over 0.1 eV: one down by 0.4 eV (53%), and four up by 8 to 14%. Another learned potential led DFT to a barrier over 0.1 eV lower in 2 of 27 (by 4 to 5%), and to such a deeper minimum in 1 of 28 (by 7% of its binding). Cells about twice as large moved 10 barriers by 0.05 eV on average (1.5% of their mean, but 45% of the smallest), and their binding energies by up to 7%, though the cases that depend most on the k-mesh weren't among them. In 4 cases VASP, on the same structures, differed by up to 0.02 eV in the barrier (at most 8%) and up to 0.13 eV in the binding energy (29% of that one)."], "members": [{"member": "O in place of one Se of the upper face", "r²SCAN+rVV10": 2.36, "HSE06+rVV10": 2.54, "rev-vdW-DF2": 2.2, "RPBE": 1.55}, {"member": "no defect", "r²SCAN+rVV10": 1.36, "HSE06+rVV10": 1.48, "rev-vdW-DF2": 1.26, "RPBE": 0.78}, {"member": "one Mo vacancy", "r²SCAN+rVV10": 7.18, "HSE06+rVV10": 7.64, "rev-vdW-DF2": 6.41, "RPBE": 6.04}, {"member": "one Se vacancy in the upper face", "r²SCAN+rVV10": 3.17, "HSE06+rVV10": 3.5, "rev-vdW-DF2": 2.73, "RPBE": 2.3}, {"member": "two Se vacancies, one in each face and as close as they can be", "r²SCAN+rVV10": 2.54, "HSE06+rVV10": 2.95, "rev-vdW-DF2": 2.22, "RPBE": 1.71}, {"member": "a vacancy of one Mo and three of its Se neighbours (cut from the upper face)", "r²SCAN+rVV10": 4.48, "HSE06+rVV10": 4.58, "rev-vdW-DF2": 4.07, "RPBE": 3.78}, {"member": "two neighbouring empty Se columns", "r²SCAN+rVV10": 3.92, "HSE06+rVV10": 4.25, "rev-vdW-DF2": 3.58, "RPBE": 3.06}, {"member": "a vacancy of one Mo and all its six Se neighbours", "r²SCAN+rVV10": 6.17, "HSE06+rVV10": 6.07, "rev-vdW-DF2": 5.89, "RPBE": 5.6}], "agreement": {"margin": 0.1, "all methods": {"on_each_member's_sign": {"agree": 8, "disagree": 0}, "on_each_pair's_order": {"agree": 27, "disagree": 0, "too_close_to_tell": 1}}, "HSE06+rVV10 against r²SCAN+rVV10": {"on_each_member's_sign": {"agree": 8, "disagree": 0}, "on_each_pair's_order": {"agree": 28, "disagree": 0}, "mean_difference": 0.229, "mean_absolute_difference_as_percent_of_the_mean_size": 6.5, "mean_absolute_difference_in_changes_between_members_as_percent_of_their_mean_size": 9.4}, "rev-vdW-DF2 against r²SCAN+rVV10": {"on_each_member's_sign": {"agree": 8, "disagree": 0}, "on_each_pair's_order": {"agree": 27, "disagree": 0, "too_close_to_tell": 1}, "mean_difference": -0.352, "mean_absolute_difference_as_percent_of_the_mean_size": 9.0, "mean_absolute_difference_in_changes_between_members_as_percent_of_their_mean_size": 9.8}, "RPBE against r²SCAN+rVV10": {"on_each_member's_sign": {"agree": 8, "disagree": 0}, "on_each_pair's_order": {"agree": 28, "disagree": 0}, "mean_difference": -0.795, "mean_absolute_difference_as_percent_of_the_mean_size": 20.4, "mean_absolute_difference_in_changes_between_members_as_percent_of_their_mean_size": 9.0}}}]}